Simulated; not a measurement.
{"formula": "YIrSb", "space_group": "Pnma", "property": "electric field gradients and quadrupole couplings", "method": {"name": "r²SCAN", "program": "dft", "known_error": "These runs use's own PAW data, which differ from the ground state's."}, "notes": ["The gradients are for atoms at rest. Vzz is the tensor's principal value of largest size. A coupling is the size of eQVzz/h, for the isotope's tabulated quadrupole moment Q (Stone, IAEA, INDC(NDS)-0833, 2021).", "Spin–orbit coupling is left out, which can move the gradients at and beside Ir and Sb. In our tests it moved some heavy elements' by next to nothing, and Bi's in Bi₂Se₃ by over half."], "caution": "Some of these results are doubtful; see the notes after them.", "values": {"sites": {"Y": {"Vzz_1e21_V_per_m2": 0.61, "asymmetry": 0.13}, "Ir": {"Vzz_1e21_V_per_m2": 10.4, "asymmetry": 0.31, "Vzz_axis": "at 79° to its shortest bond (to Sb)", "isotope": "191Ir", "quadrupole_coupling_size_MHz": 205, "highest_NQR_line_MHz": 104}, "Sb": {"Vzz_1e21_V_per_m2": 7.23, "asymmetry": 0.32, "isotope": "121Sb", "quadrupole_coupling_size_MHz": 94.9, "highest_NQR_line_MHz": 27.9}}}, "structure": {"cell": {"a": 7.18, "b": 4.496, "c": 7.886}, "sites": [["Y", "4c", 0.011, 0.25, 0.1942], ["Ir", "4c", 0.2936, 0.25, 0.9124], ["Sb", "4c", 0.1795, 0.25, 0.5894]], "relaxed_in": "r²SCAN", "starting_structure": "a calculated one, made by putting other elements into a structure from the Materials Project or the Crystallography Open Database and relaxing it with the learned potential PET-OMat"}, "ground_state": {"method": "r²SCAN", "program": "dft", "energy_above_hull_meV_per_atom": 0, "magnetic_order": "none"}, "notes_on_the_results": {"notes": ["By Löwdin's projections in the DFT code, Ir's d orbitals hold 8.25 electrons, and dxy + dx²−y² − (dxz + dyz)/2 − dz² is −0.02, with z along the axis of Vzz. These counts move charge from anions to cations, so they compare only between sites with like neighbours, and to about 0.03 electron. A positive imbalance makes Vzz more positive, but uneven p orbitals, which aren't counted, often outweigh it.", "The gradient at Ir is less sure than the known error says.", "At Y and Sb, a coarser mesh of k-points may change the gradient by up to a quarter, or by 0.04 × 10²¹ V/m² where it is small."]}, "run_times": {"this_property": ["r²SCAN single point with electric field gradients (12 atoms, 756 k-points): 2.5 min on 4 vCPUs (Intel Xeon).", "r²SCAN single point with electric field gradients on a coarser k-mesh as a check (12 atoms, 360 k-points): 46 s on 4 vCPUs (Intel Xeon).", "r²SCAN single point (12 atoms, 360 k-points): 15 s on 16 vCPUs (AMD EPYC).", "Together these used 17 vCPU-minutes."]}}